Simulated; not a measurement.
{"formula": "Sc2Ni3Sn2", "space_group": "R3m", "property": "magnetic moments under pressure", "method": {"name": "r²SCAN, from cells of slightly less and more volume with the shape and atoms relaxed, at 0 K", "program": "dft", "known_error": "In our tests of r²SCAN on three strongly magnetic metals, the net moment's fall with pressure was within 12% of the measured one in two of them, but three times too small in YFe₂, and in 29 crystals whose d ln m/d ln V was 1 or more, another meta-GGA found no magnetic order in half, and typically differed by a factor of two in the rest."}, "notes": ["The values leave out spin–orbit coupling."], "caution": "The crystal's structure or ground state is in some doubt; see the notes after the results.", "values": {"log_moment_slope_with_log_volume": 1.45, "hydrostatic_bulk_modulus_GPa": 120}, "structure": {"cell": {"a": 4.364, "c": 21.285}, "sites": [["Sc", "3a", 0, 0, 0], ["Sc", "3a", 0, 0, 0.4914], ["Ni", "3a", 0, 0, 0.1234], ["Ni", "3a", 0, 0, 0.6182], ["Ni", "3a", 0, 0, 0.8726], ["Sn", "3a", 0, 0, 0.248], ["Sn", "3a", 0, 0, 0.7448]], "relaxed_in": "r²SCAN", "starting_structure": "a guess, made by putting other elements into another crystal's structure, and relaxing or resizing it with learned potentials"}, "ground_state": {"method": "r²SCAN", "program": "dft", "energy_above_hull_meV_per_atom": 1, "magnetic_order": "antiferromagnetic"}, "notes_on_the_results": {"notes": ["With 2% less and more volume (steps of 0.02 in ln V), and the shape and atoms relaxed, in the same magnetic order, the pressure changes by +2.52 and −2.30 GPa, which is a bulk modulus of 120 GPa. Each 1% of volume changes a by 0.32% and c by 0.36%.", "The integral of the spin density's size, which is 0.17 μB per atom, changes by −2.97% when squeezed and by +2.81% when stretched, so d ln m/d ln V is 1.45.", "The remaining notes are on the crystal's structure and ground state.", "DFT often gives a metal weak moments that the real one lacks, so this one's may not be real."]}, "run_times": {"this_property": ["r²SCAN relaxation in a fixed cell, 5 runs (14 atoms, 432 k-points, spin-polarised): from 34 s (1 step) to 78 s (4 steps) on 16 vCPUs (AMD EPYC), summing to 5.2 min."]}}